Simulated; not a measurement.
{"step": "Al(CH3)2ClF* → Al(CH3)ClF* + CH3*", "face": "RuAl(110)", "about": "Part of a network of reactions for the thermal atomic layer deposition of RuAl on itself. The slab was cut from the crystal at rev-vdW-DF2's lattice (a = 2.993 Å), and is 6.3 Å thick, with its lowest 50% of atoms held and Al and Ru outermost. In rev-vdW-DF2 its surface energy is 42% above that of the lowest face that was tried, (100), at chemical potentials midway between those of the film's equilibria with its two neighbouring solids. In rev-vdW-DF2's tests of this slab with Cl, CO and an adatom, a finer k-mesh than the energies' moved an energy of adsorption by up to 0.007 eV (0.4%), a wider cell (where the site was the same) by 0.01 eV (0.6%), and more held layers by 0.05 eV (2.7%), where the percentages are of those energies' mean size. The clean slab has no moment in rev-vdW-DF2, but r²SCAN+rVV10 has a magnetic state that is 1 meV an atom lower, which isn't used.", "method": "Plane-wave PAW DFT in our DFT code. rev-vdW-DF2 made the structures and vibrations, from starts that learned potentials proposed, and r²SCAN+rVV10, optB88-vdW and RPBE are single points on those structures. optB88-vdW is close kin to rev-vdW-DF2, so their agreement shows little, and RPBE has no dispersion, so it binds large fragments too weakly. A star marks what is adsorbed. Each fragment is alone in its cell on a clean face, where a film that grows is crowded and rough. Energies are electronic, with no zero-point energy unless they say so. The slab is Al32Ru32, with its lowest 32 atoms held, in a cell of 1.01 nm² by 25 Å, with a dipole correction. Its k-mesh is 2×2 shifted for structures and 3×3 for energies, which are extrapolated from a Gaussian smearing of 0.2 eV. Each energy had a search for lower electronic states. rev-vdW-DF2's also tested for a magnet, and the other methods have spin only where it found one. Wavenumbers are with the slab held still, so by the reduced mass the stretch of a bond to one of its atoms is too low, by up to about half where that atom is much the lighter. Reactants and products are each at their lowest found, and apart, from runs that aren't among those timed here. Atoms count as bonded within 1.22 times the sum of their covalent radii plus 0.1 Å, and hollows of different stacking aren't told apart.", "search": "The learned potential PET-MAD began 18 scans and 40 guesses with the bonds half made, and refined the lowest, which it also tried at 24 other places. Another learned potential climbed from 32 copies of the lowest tops. DFT tried 3 of the lowest paths, and a lower one may exist. Moves between sites and conformers are taken to be faster than the step. One calculator jumped between all these structures, which is the likely cause of any warning on its trajectory's energy.", "known_errors": ["Against 15 barriers of small molecules on Ru, Rh, Ir and NiAl, derived from measurements (three are those of functionals that match molecular beams, one of them RPBE), the mean absolute error was 0.41 eV (46% of the mean size) in rev-vdW-DF2, 0.50 (55%) in r²SCAN+rVV10, 0.35 (39%) in optB88-vdW and 0.16 (18%) in RPBE. On average rev-vdW-DF2 put the 7 from the gas 0.56 eV (77%) too low, the 5 splittings on the surface 0.29 eV (31%) too low and the 3 recombinations 0.28 eV (22%) too high. In rev-vdW-DF2, 29 differences between them of over 0.2 eV (0.87 on average) were 58% off, and 86% had the right sign. So rev-vdW-DF2 missed our pass mark (0.2 eV and 25%, with differences under 50% off and 85% right in sign). RPBE met it. Trends between faces are barely tested. No measured case had a halogen, a precursor or a large ligand, or was on Mo or a silicide.", "In all 26 whole reactions that were checked against tabulated enthalpies (of metal halides, carbonyls and RuO₄), all four methods put the way from the gaseous precursor to the film too far uphill, by a mean 1.6 to 1.9 eV a molecule (47% to 57% of the mean size). Their spread doesn't show this error, and how it's shared among the steps is unknown.", "A random 162 steps were searched again on PET-MAD alone, about three times as hard and from another seed. In rev-vdW-DF2 its top was over 0.1 eV lower (about 14% of a typical barrier) in 24, and that much higher in 11. Only 10 of the lower ones were converged saddles that lead to the products, and those were at most 0.5 eV lower.", "As a test of the program alone, VASP made r²SCAN+rVV10 single points on the same structures for 1099 steps of smaller fragments without spin. Its barriers differed from our DFT code's by a mean 0.004 eV (0.6% of their mean size), and by at most 0.03."], "outcome": "The top is a saddle that was converged on DFT's forces, with a negative curvature along its mode. DFT relaxations from its two sides gave the structures before and after it. Those could stop at 0.05 eV/Å, so either may be a shelf and no true minimum.", "top_above_the_reactants_eV": {"optB88-vdW": 0.18, "RPBE": 0.14}, "reaction_energy_eV": {"rev-vdW-DF2": -0.59, "r²SCAN+rVV10": -0.63, "optB88-vdW": -0.62, "RPBE": -0.7, "range": "0.11 eV, 17% of their mean size (0.04 eV without RPBE)", "signs": "agree"}, "rates": {"about": "By transition-state theory, at kT/h over the highest in free energy of the top and the two sides, with no tunnelling, diffusion or count of equivalent paths. Where two fragments meet, a constant is per site, and is to be multiplied by both coverages. The adsorbate's atoms vibrate harmonically on a rigid slab, with imaginary modes and those under 50 cm⁻¹ raised to that, which understates the entropy of what is loosely bound.", "°C": [200, 300, 400], "forward": {"rev-vdW-DF2_zero_point_change_to_the_top_eV": -0.04, "rev-vdW-DF2_prefactor_over_the_top_at_300_°C_per_s": "5.8e+12", "log10_rate_constant_per_s": {"rev-vdW-DF2": [10.6, 11.1, 11.4], "r²SCAN+rVV10": [10.7, 11.1, 11.4], "optB88-vdW": [11.1, 11.5, 11.7], "RPBE": [11.6, 11.9, 12.1], "range": [1.0, 0.8, 0.7], "range_without_RPBE": [0.5, 0.4, 0.3]}}, "backward": {"rev-vdW-DF2_zero_point_change_to_the_top_eV": -0.01, "rev-vdW-DF2_prefactor_over_the_top_at_300_°C_per_s": "4.4e+12", "log10_rate_constant_per_s": {"rev-vdW-DF2": [3.9, 5.5, 6.5], "r²SCAN+rVV10": [3.5, 5.1, 6.3], "optB88-vdW": [4.2, 5.7, 6.7], "RPBE": [3.8, 5.4, 6.5], "range": [0.7, 0.6, 0.4], "range_without_RPBE": [0.7, 0.6, 0.4]}}}, "in_rev-vdW-DF2": {"apart": {"Al(CH3)2ClF*": "Al to 2 Al and 1 Ru; C to 2 Ru; H to 1 Ru; Cl to 1 Al and 2 Ru; F to 1 Al", "Al(CH3)ClF*": "Al to 1 Al and 2 Ru; Cl to 1 Ru; F to 1 Al", "CH3*": "C to 1 Al and 2 Ru"}, "along_the_path": {"before": {"eV_against_the_top_on_the_structures_mesh": -0.15, "parting_Al1–C6_Å": 2.53, "bonded": "Al to 1 Al and 1 Ru; C to 2 Ru; H to 1 Ru; Cl to 1 Al and 1 Ru; F to 1 Al"}, "top": {"eV_against_the_top_on_the_structures_mesh": 0.0, "parting_Al1–C6_Å": 3.25, "bonded": "Al to 2 Al and 1 Ru; C to 1 Al and 2 Ru; Cl to 1 Ru; F to 1 Al"}, "after": {"eV_against_the_top_on_the_structures_mesh": -0.05, "parting_Al1–C6_Å": 3.25, "bonded": "Al to 1 Al and 1 Ru; C to 1 Al and 2 Ru; H to 1 Ru; Cl to 1 Ru; F to 1 Al"}}, "at_the_top": {"bonds_to_the_slab_Å": {"Al1–Ru(s)": [2.62], "Al1–Al(s)": [2.69, 3.13], "C6–Al(s)": [2.15], "C6–Ru(s)": [2.31, 2.48], "Cl10–Ru(s)": [2.55], "F11–Al(s)": [2.06]}, "own_bonds_Å": {"Al1–C2": 1.96, "Al1–Cl10": 2.34, "Al1–F11": 1.79}, "bader_charge_e": -0.78, "bader_charges_e": {"Al1": 2.15, "C2": -0.71, "C6": -0.64, "Cl10": -0.72, "F11": -0.95}, "work_function_eV": {"clean": 4.91, "with_it": 4.81}, "d_band_centre_of_the_bonded_atoms_when_clean_eV": -0.83, "largest_move_of_a_slab_atom_Å": 0.21, "wavenumbers_cm-1": "53i 51 67 94 116 137 160 164 180 197 209 248 267 282 356 466 525 616 641 652 663 1173 1196 1252 1359 1400 1405 2588 2836 2927 2934 3007 3015", "structure_Å": "Al1 0.00 0.00 2.35; C2 0.52 -0.54 4.16; H3 0.28 0.29 4.84; H4 1.60 -0.74 4.24; H5 -0.02 -1.43 4.51; C6 0.70 -3.11 1.70; H7 0.81 -2.22 2.35; H8 1.48 -3.81 2.07; H9 -0.29 -3.58 2.02; Cl10 -2.30 0.41 2.41; F11 0.35 1.71 1.99; Al(s) -1.68 -1.16 -0.03; Al(s) 0.09 1.30 -0.01; Ru(s) 0.85 -1.18 0.16; Al(s) 1.82 -3.62 -0.06; Ru(s) -0.83 -3.61 0.04; Ru(s) -2.58 1.28 0.03"}}, "run_times": ["a search for a fragment's poses with the learned potential PET-MAD (75 atoms): 720 s on 16 vCPUs (Intel Xeon).", "a search for a step's saddles with the learned potential PET-MAD (75 atoms): 925 s on 16 vCPUs (AMD EPYC).", "rev-vdW-DF2 search for a saddle and its ends in our DFT code, with the learned potential PET-MAD choosing the steps, 2 runs (75 atoms): 267 to 469 s each on 16 vCPUs (AMD EPYC, Intel Xeon).", "rev-vdW-DF2 relaxation of a slab in our DFT code (64 atoms): 22 s on 16 vCPUs (AMD EPYC).", "rev-vdW-DF2 single point on a slab in our DFT code, with a search for lower electronic states, 3 runs (64 to 75 atoms): 15 to 615 s each on 16 vCPUs (AMD EPYC, Intel Xeon).", "r²SCAN+rVV10 single point on a slab in our DFT code, with a search for lower electronic states, 2 runs (64 to 75 atoms): 106 to 202 s each on 16 vCPUs (AMD EPYC, Intel Xeon).", "optB88-vdW single point on a slab in our DFT code, with a search for lower electronic states, 2 runs (64 to 75 atoms): 29 to 34 s each on 16 vCPUs (AMD EPYC).", "RPBE single point on a slab in our DFT code, with a search for lower electronic states, 2 runs (64 to 75 atoms): 24 to 78 s each on 16 vCPUs (AMD EPYC, Intel Xeon).", "searches for saddles and their ends with a learned potential, and not DFT (75 atoms): 23 s on one shared H100.", "rev-vdW-DF2 force constants of an adsorbate by finite differences in our DFT code, 2 runs (75 atoms): 407 to 666 s each on 16 vCPUs (Intel Xeon)."]}